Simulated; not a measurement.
{"formula": "As2O3", "space_group": "P2_1/c", "property": "the gap, split-off energies, and Rashba and valley splittings of an insulator", "method": {"name": "a study of the band edges with spin–orbit coupling, starting from the crystal as relaxed in r²SCAN+rVV10", "program": "dft", "settings": {"functional": "r2SCAN"}, "run_in": "r²SCAN with spin–orbit coupling", "as_run": ["The DFT code calculated the crystal again in r²SCAN with spin–orbit coupling, self-consistently and with no atom moved."], "in_general": "The DFT code finds the band edges self-consistently with spin–orbit coupling, on the ground state's structure. A Rashba or other linear coefficient is half the slope at which the spins' branches part, from where time reversal joins them. In r²SCAN, split-off energies lie typically 5% under the measurements in Carrier and Wei (arXiv:cond-mat/0403409). One giant Rashba splitting matches Sakano's photoemission (arXiv:1205.3005). The gaps are too narrow. The DFT code gives the levels and spins. Our own scripts take their differences and slopes, and take the crystal field out of a split-off energy by Hopfield's model."}, "notes": ["The DFT code calculated the crystal again in r²SCAN with spin–orbit coupling, self-consistently and with no atom moved.", "The crystal has an inversion, which with time reversal keeps every level twofold, so no band's spins are split."], "values": {"band_gap_with_spin–orbit_coupling_in_r²SCAN_in_eV": 4.23, "split-off_energy_of_the_valence_edge_in_r²SCAN_in_eV": null, "spin_splitting_at_the_valence_edge_in_r²SCAN_in_meV": 0, "linear_coefficient_of_the_valence_edge's_spin_splitting_in_r²SCAN_in_eV_Å": 0, "share_of_Rashba's_pattern_in_the_valence_edge's_spins_in_r²SCAN_in_%": 0, "share_of_the_valence_edge's_spins_on_one_axis_in_r²SCAN_in_%": null, "overall_share_of_the_valence_edge's_spins_on_one_axis_in_r²SCAN_in_%": null, "split-off_energy_of_the_conduction_edge_in_r²SCAN_in_eV": null, "spin_splitting_at_the_conduction_edge_in_r²SCAN_in_meV": 0, "linear_coefficient_of_the_conduction_edge's_spin_splitting_in_r²SCAN_in_eV_Å": 0, "share_of_Rashba's_pattern_in_the_conduction_edge's_spins_in_r²SCAN_in_%": 0, "share_of_the_conduction_edge's_spins_on_one_axis_in_r²SCAN_in_%": null, "overall_share_of_the_conduction_edge's_spins_on_one_axis_in_r²SCAN_in_%": null, "valley_splitting_of_the_valence_edge_in_r²SCAN_in_meV": 0}, "structure": {"cell": {"a": 4.525, "b": 12.846, "c": 6.68, "beta": 127.92}, "sites": [["As", "4e", 0.1551, 0.1481, 0.1493], ["As", "4e", 0.2852, 0.099, 0.7412], ["O", "4e", -0.0005, 0.5998, 0.6564], ["O", "4e", 0.1408, 0.2177, 0.5678], ["O", "4e", 0.313, 0.6399, 0.4491]], "relaxed_in": "r²SCAN+rVV10", "starting_structure": "a measured one from the Crystallography Open Database"}, "notes_on_the_results": {"notes": ["Band gap with the coupling: 4.23 eV, indirect, from a point near k = (0.09, 0, 0.03) to a point near k = (0.37, 0, −0.62), against 4.24 eV without it. Here k is in the reciprocal axes of the conventional cell.", "Without the coupling, neither edge is a threefold level that lies clear of the other bands, so no split-off energy is given."]}, "run_times": {"this_calculation": ["r²SCAN single point (20 atoms, 30 k-points): 12 s on 4 vCPUs (AMD EPYC).", "r²SCAN single point (20 atoms, 120 k-points): 17 s on 16 vCPUs (Intel Xeon).", "r²SCAN single point with band energies, 3 runs (20 atoms, 30 k-points): from 7 s (bands at 45 k-points) to 26 s (bands at 83 k-points) on 16 vCPUs (AMD EPYC), summing to 41 s.", "r²SCAN+SOC single point with band energies (20 atoms, 30 k-points, with a search for the band edges over many further k-points): 8.1 min on 16 vCPUs (AMD EPYC).", "Together these used 2.4 vCPU-hours."]}}